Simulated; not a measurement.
{"step": "AlH2I* → AlH2* + I*", "face": "η₂-CuAl(001)", "about": "Part of a network of reactions for the thermal atomic layer deposition of CuAl on itself. The slab was cut from the crystal at rev-vdW-DF2's lattice (a = 12.064, b = 4.085, c = 6.914 Å), and is 11.3 Å thick, with its lowest 70% of atoms held and Al and Cu outermost. That cell is monoclinic, with β = 124.9°. In rev-vdW-DF2 it had the lowest surface energy of 43 endings of 6 low-index faces that aren't polar, each in its smallest cell, at chemical potentials midway between those of the film's equilibria with its two neighbouring solids. In rev-vdW-DF2's tests of this slab with Cl, CO and an adatom, a finer k-mesh than the energies' moved an energy of adsorption by up to 0.02 eV (1.6%), a wider cell (where the site was the same) by 0.01 eV (1.1%), and more held layers by 0.05 eV (3.6%), where the percentages are of those energies' mean size. The film is taken to be this form of the crystal, though it may grow in another, or be amorphous.", "method": "Plane-wave PAW DFT in our DFT code. rev-vdW-DF2 made the structures and vibrations, from starts that learned potentials proposed, and r²SCAN+rVV10, optB88-vdW and RPBE are single points on those structures. optB88-vdW is close kin to rev-vdW-DF2, so their agreement shows little, and RPBE has no dispersion, so it binds large fragments too weakly. A star marks what is adsorbed. Each fragment is alone in its cell on a clean face, where a film that grows is crowded and rough. Energies are electronic, with no zero-point energy unless they say so. The slab is Al60Cu55, with its lowest 80 atoms held, in a cell of 1.23 nm² by 27.5 Å, with a dipole correction. Its k-mesh is 2×2 shifted for structures and 3×3 shifted for energies, which are extrapolated from a Gaussian smearing of 0.2 eV. Each energy had a search for lower electronic states. rev-vdW-DF2's also tested for a magnet, and the other methods have spin only where it found one. Wavenumbers are with the slab held still, so by the reduced mass the stretch of a bond to one of its atoms is too low, by up to about half where that atom is much the lighter. Reactants and products are each at their lowest found, and apart, from runs that aren't among those timed here. Free molecules and solids were relaxed in rev-vdW-DF2 too, in cells and meshes of their own, and each method has one cutoff for them and the slab. Atoms count as bonded within 1.22 times the sum of their covalent radii plus 0.1 Å, and hollows of different stacking aren't told apart.", "search": "The learned potential PET-MAD began 18 scans and 40 guesses with the bonds half made, and refined the lowest, which it also tried at 24 other places. Another learned potential climbed from 32 copies of the lowest tops. DFT tried 3 of the lowest paths, and a lower one may exist. Moves between sites and conformers are taken to be faster than the step. One calculator jumped between all these structures, which is the likely cause of any warning on its trajectory's energy.", "known_errors": ["Against 15 barriers of small molecules on Ru, Rh, Ir and NiAl, derived from measurements (three are those of functionals that match molecular beams, one of them RPBE), the mean absolute error was 0.41 eV (46% of the mean size) in rev-vdW-DF2, 0.50 (55%) in r²SCAN+rVV10, 0.35 (39%) in optB88-vdW and 0.16 (18%) in RPBE. On average rev-vdW-DF2 put the 7 from the gas 0.56 eV (77%) too low, the 5 splittings on the surface 0.29 eV (31%) too low and the 3 recombinations 0.28 eV (22%) too high. In rev-vdW-DF2, 29 differences between them of over 0.2 eV (0.87 on average) were 58% off, and 86% had the right sign. So rev-vdW-DF2 missed our pass mark (0.2 eV and 25%, with differences under 50% off and 85% right in sign). RPBE met it. Trends between faces are barely tested. No measured case had a halogen, a precursor or a large ligand, or was on Mo or a silicide.", "In all 26 whole reactions that were checked against tabulated enthalpies (of metal halides, carbonyls and RuO₄), all four methods put the way from the gaseous precursor to the film too far uphill, by a mean 1.6 to 1.9 eV a molecule (47% to 57% of the mean size). Their spread doesn't show this error, and how it's shared among the steps is unknown.", "A random 162 steps were searched again on PET-MAD alone, about three times as hard and from another seed. In rev-vdW-DF2 its top was over 0.1 eV lower (about 14% of a typical barrier) in 24, and that much higher in 11. Only 10 of the lower ones were converged saddles that lead to the products, and those were at most 0.5 eV lower.", "As a test of the program alone, VASP made r²SCAN+rVV10 single points on the same structures for 1099 steps of smaller fragments without spin. Its barriers differed from our DFT code's by a mean 0.004 eV (0.6% of their mean size), and by at most 0.03."], "outcome": "The top is a saddle that was converged on DFT's forces, with a negative curvature along its mode. DFT relaxations from its two sides gave the structures before and after it. Those could stop at 0.05 eV/Å, so either may be a shelf and no true minimum.", "top_above_the_reactants_eV": {"rev-vdW-DF2": 0.09, "r²SCAN+rVV10": 0.19, "optB88-vdW": 0.12, "RPBE": 0.32, "range": "0.23 eV, 128% of their mean size (0.10 eV without RPBE)"}, "top_above_the_free_molecule_eV": {"rev-vdW-DF2": -2.12, "r²SCAN+rVV10": -2.27, "optB88-vdW": -2.12, "RPBE": -1.36, "range": "0.91 eV, 46% of their mean size (0.15 eV without RPBE)", "signs": "agree"}, "reaction_energy_eV": {"rev-vdW-DF2": -0.13, "r²SCAN+rVV10": -0.02, "optB88-vdW": -0.14, "RPBE": 0.08, "range": "0.22 eV, of values near zero (0.12 eV without RPBE)", "signs": "differ, but only by RPBE's"}, "rates": {"about": "By transition-state theory, at kT/h over the highest in free energy of the top and the two sides, with no tunnelling, diffusion or count of equivalent paths. Where two fragments meet, a constant is per site, and is to be multiplied by both coverages. The adsorbate's atoms vibrate harmonically on a rigid slab, with imaginary modes and those under 50 cm⁻¹ raised to that, which understates the entropy of what is loosely bound.", "°C": [200, 300, 400], "forward": {"rev-vdW-DF2_zero_point_change_to_the_top_eV": -0.02, "rev-vdW-DF2_prefactor_over_the_top_at_300_°C_per_s": "1.5e+12", "log10_rate_constant_per_s": {"rev-vdW-DF2": [11.4, 11.6, 11.7], "r²SCAN+rVV10": [10.4, 10.7, 10.9], "optB88-vdW": [11.2, 11.3, 11.5], "RPBE": [9.0, 9.5, 9.9], "range": [2.4, 2.1, 1.8], "range_without_RPBE": [1.0, 0.9, 0.8]}}, "backward": {"rev-vdW-DF2_zero_point_change_to_the_top_eV": 0.01, "rev-vdW-DF2_prefactor_over_the_top_at_300_°C_per_s": "1.2e+12", "log10_rate_constant_per_s": {"rev-vdW-DF2": [9.7, 10.1, 10.4], "r²SCAN+rVV10": [9.8, 10.2, 10.4], "optB88-vdW": [9.3, 9.8, 10.1], "RPBE": [9.4, 9.9, 10.2], "range": [0.5, 0.4, 0.3], "range_without_RPBE": [0.5, 0.4, 0.3]}}, "from_the_gas": {"about": "Of an ideal gas that is trapped at every collision, and then either leaves or takes this step, on 15 sites a nm².", "collisions_per_site_and_s_at_10_Pa": [6500.0, 5900.0, 5400.0], "log10_chance_per_collision": {"rev-vdW-DF2": [0.0, 0.0, 0.0], "r²SCAN+rVV10": [0.0, 0.0, 0.0], "optB88-vdW": [0.0, 0.0, 0.0], "RPBE": [0.0, 0.0, 0.0], "range": [0.0, 0.0, 0.0], "range_without_RPBE": [0.0, 0.0, 0.0]}}}, "in_rev-vdW-DF2": {"apart": {"AlH2I*": "Al to 3 Al and 2 Cu; H to 1 Al (×2)", "AlH2*": "Al to 3 Al and 2 Cu; H to 1 Al (×2)", "I*": "I to 2 Al"}, "along_the_path": {"before": {"eV_against_the_top_on_the_structures_mesh": -0.04, "parting_Al1–I4_Å": 2.62, "bonded": "Al to 3 Al and 2 Cu; H to 1 Al (×2); I to 1 Al"}, "top": {"eV_against_the_top_on_the_structures_mesh": 0.0, "parting_Al1–I4_Å": 2.92, "bonded": "Al to 3 Al and 2 Cu; H to 1 Al (×2); I to 1 Al"}, "after": {"eV_against_the_top_on_the_structures_mesh": -0.1, "parting_Al1–I4_Å": 3.65, "bonded": "Al to 3 Al and 2 Cu; H to 1 Al (×2); I to 2 Al"}}, "at_the_top": {"bonds_to_the_slab_Å": {"Al1–Cu(s)": [2.46, 2.79], "Al1–Al(s)": [2.65, 2.79, 2.94], "H2–Al(s)": [1.77], "H3–Al(s)": [1.74], "I4–Al(s)": [2.79]}, "own_bonds_Å": {"Al1–H2": 1.72, "Al1–H3": 1.79, "Al1–I4": 2.92}, "bader_charge_e": -0.91, "bader_charges_e": {"Al1": 1.43, "H2": -0.82, "H3": -0.83, "I4": -0.68}, "work_function_eV": {"clean": 4.09, "with_it": 4.33}, "d_band_centre_of_the_bonded_atoms_when_clean_eV": -3.68, "largest_move_of_a_slab_atom_Å": 0.27, "wavenumbers_cm-1": "11i 42 91 127 223 248 553 663 1050 1096 1235 1380", "structure_Å": "Al1 0.00 0.00 1.58; H2 -0.87 -1.48 1.70; H3 -1.60 0.81 1.62; I4 2.16 -1.65 2.64; Cu(s) -0.06 -0.28 -1.20; Al(s) -1.54 1.48 0.01; Al(s) 2.20 -0.71 0.02; Cu(s) 1.08 1.59 0.04; Al(s) -1.23 -2.26 0.16"}}, "notes": ["No barrier was sought between the gas and its adsorbed state."], "run_times": ["a search for a fragment's poses with the learned potential PET-MAD (119 atoms): 285 s on 16 vCPUs (Intel Xeon).", "a search for a step's saddles with the learned potential PET-MAD (119 atoms): 1,039 s on 16 vCPUs (AMD EPYC).", "rev-vdW-DF2 search for a saddle and its ends in our DFT code, with the learned potential PET-MAD choosing the steps (119 atoms): 1,105 s on 16 vCPUs (AMD EPYC).", "rev-vdW-DF2 relaxation of a slab in our DFT code (115 atoms): 109 s on 16 vCPUs (Intel Xeon).", "rev-vdW-DF2 single point on a slab in our DFT code, with a search for lower electronic states, 3 runs (115 to 119 atoms): 61 to 744 s each on 16 vCPUs (Intel Xeon).", "r²SCAN+rVV10 single point on a slab in our DFT code, with a search for lower electronic states, 2 runs (115 to 119 atoms): 171 to 546 s each on 16 vCPUs (AMD EPYC, Intel Xeon).", "optB88-vdW single point on a slab in our DFT code, with a search for lower electronic states, 2 runs (115 to 119 atoms): 85 to 266 s each on 16 vCPUs (AMD EPYC, Intel Xeon).", "RPBE single point on a slab in our DFT code, with a search for lower electronic states, 2 runs (115 to 119 atoms): 43 to 51 s each on 16 vCPUs (AMD EPYC).", "searches for saddles and their ends with a learned potential, and not DFT (119 atoms): 7 s on one shared H100.", "rev-vdW-DF2 force constants of an adsorbate by finite differences in our DFT code (119 atoms): 500 s on 16 vCPUs (AMD EPYC)."]}